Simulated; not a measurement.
{"formula": "RbNaLiAs", "space_group": "R3m", "property": "spin–orbit splittings at the band edges", "method": {"name": "r²SCAN with spin–orbit coupling", "program": "dft", "known_error": "In our tests on 11 semiconductors with no atom heavier than tellurium, r²SCAN's split-off energies were typically 5% under the measured ones (in Carrier and Wei, arXiv:cond-mat/0403409), while its gaps are usually too narrow, and its spin splittings have had only one test against measurement (Sakano et al., arXiv:1205.3005)."}, "notes": ["The bands, and so the gap, were made self-consistent with spin–orbit coupling, with no atom moved.", "Coordinates of k are in the reciprocal axes of the conventional cell."], "caution": "Some of these results are doubtful; see the notes after them.", "values": {"r²SCAN_gap_without_the_coupling_eV": 0.28, "r²SCAN_gap_with_the_coupling_eV": 0.21, "valence_top_at": "zone-boundary point k = (0, 0, 1.5)", "conduction_bottom_at": "Γ", "valence_spin_splitting_meV": 0, "valence_spin_splitting_coefficient_α_eV_Å": "under 0.05", "conduction_spin_splitting_meV": 0, "conduction_spin_splitting_coefficient_α_eV_Å": "under 0.05"}, "structure": {"cell": {"a": 4.733, "c": 18.502}, "sites": [["Rb", "3a", 0, 0, 0], ["Na", "3a", 0, 0, 0.1822], ["Li", "3a", 0, 0, 0.4634], ["As", "3a", 0, 0, 0.7971]], "relaxed_in": "r²SCAN+rVV10", "starting_structure": "a calculated one from the Alexandria database"}, "ground_state": {"method": "r²SCAN+rVV10", "program": "dft", "energy_above_hull_meV_per_atom": 56, "magnetic_order": "none"}, "notes_on_the_results": {"notes": ["In so narrow a gap the coupling may have inverted the bands, which this calculation doesn't check.", "Without the coupling, neither edge is a threefold level that lies clear of the other bands, so no split-off energy is given.", "Spins at the valence edge: the band's two branches lie within 1 meV of each other. Near the zone-boundary point k = (0, 0, 1.5) they have no splitting that is linear in k, or one with a coefficient under 0.05 eV Å.", "Spins at the conduction edge: the band's two branches lie within 1 meV of each other. Near Γ they have no splitting that is linear in k, or one with a coefficient under 0.05 eV Å. The fit gives about 0.045, which is too small to be resolved here.", "The remaining notes are on the crystal's structure and ground state.", "In r²SCAN+rVV10, a gap as narrow as this crystal's is often half the real one, or less."]}, "run_times": {"this_property": ["r²SCAN single point, 2 runs (4 atoms): 5 s (108 k-points) and 9 s (320 k-points) on 4 vCPUs (Intel Xeon).", "r²SCAN single point with band energies, 2 runs (4 atoms, 196 k-points): 6 s (bands at 12 k-points) and 18 s (bands at 152 k-points) on 4 vCPUs (Intel Xeon).", "r²SCAN+SOC single point with band energies (4 atoms, 196 k-points, with a search for the band edges over many further k-points): 12 s on 16 vCPUs (Intel Xeon).", "Together these used 5.7 vCPU-minutes."]}}